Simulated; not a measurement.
{"formula": "TiNbCu4", "space_group": "Immm", "property": "Bader charges", "method": {"name": "r²SCAN, with Bader's analysis of the density", "program": "our DFT code", "known_error": "In our tests on over 100 crystals, our DFT code's and VASP's mean charges of an element differed by 0.01 e in the median, and by about 0.3 e at most, in perchlorates, where our DFT code's match a calculation with all the electrons."}, "notes": ["A Bader charge is not an oxidation state: in a salt it's usually smaller, and in an alloy it also counts how the atoms share the space.", "Our own script averages the atoms' charges, and gives any maximum of the density on a bond between two like atoms of a non-metal or metalloid to those atoms.", "Electrons between the atoms, as in an electride, count as an atom's unless the density has a maximum there."], "values": {"mean_charges_e": {"Ti": 1.24, "Nb": 0.78, "Cu": -0.5}, "mean_basin_volumes_Å3": {"Ti": 10.2, "Nb": 14.6, "Cu": 13.7}}, "structure": {"cell": {"a": 4.245, "b": 5.078, "c": 7.363}, "sites": [["Ti", "2a", 0, 0, 0], ["Nb", "2d", 0.5, 0, 0.5], ["Cu", "8l", 0, 0.2507, 0.3333]], "relaxed_in": "r²SCAN", "starting_structure": "a calculated one from the Alexandria database"}, "ground_state": {"method": "r²SCAN", "program": "our DFT code", "energy_above_hull_meV_per_atom": 5, "magnetic_order": "none"}, "run_times": {"this_property": ["Our DFT code, r²SCAN single point with Bader charges (6 atoms, 1,152 k-points): 29 s on 4 vCPUs (AMD EPYC)."]}}